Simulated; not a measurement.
{"series": "β-hydride elimination, as the cover of the other sites changes (reaction: CH₂CH(CH₃)₂* → H* + CH₂C(CH₃)₂(g); crystal: Si; face: (001)-2×1; other atom's group: H; top layers: with its top layer of Ge; at the two atoms of one dimer (Ge–CH₂CH(CH₃)₂ and Ge–H))", "what_changes": "the cover of the other sites", "about": "These values are gathered from the members' own records, and the series may have further members that aren't given here. A pair of members is compared in the methods that have both. The methods disagree on it if two put it in opposite orders, each by more than any stated margin, and it's otherwise too close to tell if one is within that margin. Signs are counted likewise. A percentage is null where the mean size is within the margin. Agreement between methods doesn't show that they're right.", "quantities": [{"quantity": "the reaction energy, in eV", "methods_and_checks": ["Plane-wave PAW DFT on slabs in VASP 6.6.1, with no zero-point terms. A learned potential proposed the structures, r²SCAN+rVV10 converged them, and any other method is a single point on those. Too few measurements were found to check this sort of step. Against 2 barriers to ethylene's leaving from ethyl groups on Si(001), with and without Ge, with zero-point terms added and the lowest of our mechanisms for each, r²SCAN+rVV10 was off by 0.06 eV on average (3% of their mean size), and too high in 1. On the same structures the error was 0.17 eV (9%) in HSE06-D3(BJ), 0.16 eV (8%) in rev-vdW-DF2, 0.59 eV (31%) in RPBE. Both references rest on desorption peaks with an assumed prefactor, and are uncertain by about 15%. These checks, and any counts of repeated searches, are from calculations in our DFT code, another code. On our DFT code's structures for 81 cases, VASP's barriers and energies differed from that code's by a mean 0.016 eV in r²SCAN+rVV10 (1.4% of their mean size), by 0.009 eV or less in HSE06-D3(BJ) and RPBE (under 1%), and by 0.031 eV in rev-vdW-DF2 (3%). In the 38 quickest of 64 cases that were repeated whole, r²SCAN+rVV10's values differed by a median 0.013 eV (1%). But three of those searches ended with another path or site, and had values up to fourfold, or 1.5 eV, apart. RPBE has no dispersion term, so can put a state that dispersion binds, as it does a large adsorbed molecule, far too high. The methods' agreement is therefore also counted without it."], "members": [{"member": "H", "r²SCAN+rVV10": 1.37, "HSE06-D3(BJ)": 1.48, "rev-vdW-DF2": 1.26, "RPBE": 0.46}, {"member": "none", "note": "Its own record lists a doubt.", "r²SCAN+rVV10": 1.46, "HSE06-D3(BJ)": 1.58, "rev-vdW-DF2": 1.36, "RPBE": 0.58}], "agreement": {"margin": 0.03, "all methods but RPBE": {"on_each_member's_sign": {"agree": 2, "disagree": 0}, "on_each_pair's_order": {"agree": 1, "disagree": 0}}, "all methods": {"on_each_member's_sign": {"agree": 2, "disagree": 0}, "on_each_pair's_order": {"agree": 1, "disagree": 0}}, "HSE06-D3(BJ) against r²SCAN+rVV10": {"on_each_member's_sign": {"agree": 2, "disagree": 0}, "on_each_pair's_order": {"agree": 1, "disagree": 0}, "mean_difference": 0.115, "mean_absolute_difference_as_percent_of_the_mean_size": 8.1, "mean_absolute_difference_in_changes_between_members_as_percent_of_their_mean_size": 11.1}, "rev-vdW-DF2 against r²SCAN+rVV10": {"on_each_member's_sign": {"agree": 2, "disagree": 0}, "on_each_pair's_order": {"agree": 1, "disagree": 0}, "mean_difference": -0.105, "mean_absolute_difference_as_percent_of_the_mean_size": 7.4, "mean_absolute_difference_in_changes_between_members_as_percent_of_their_mean_size": 11.1}, "RPBE against r²SCAN+rVV10": {"on_each_member's_sign": {"agree": 2, "disagree": 0}, "on_each_pair's_order": {"agree": 1, "disagree": 0}, "mean_difference": -0.895, "mean_absolute_difference_as_percent_of_the_mean_size": 63.3, "mean_absolute_difference_in_changes_between_members_as_percent_of_their_mean_size": 33.3}}}]}